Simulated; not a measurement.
{"formula": "ZrCrP", "space_group": "I4/mmm", "property": "electric field gradients and quadrupole couplings", "method": {"name": "r²SCAN", "program": "dft", "known_error": "In our tests on 74 crystals, none a known magnet or with a U, 83 quadrupole couplings lay typically 10% from the measured ones, but small ones can be far off, and in four salts with nearly degenerate d orbitals Fe's Mössbauer splittings were mostly 1.6 to 3 times too large."}, "notes": ["The gradients are for atoms at rest. Vzz is the tensor's principal value of largest size. A coupling is the size of eQVzz/h, for the isotope's tabulated quadrupole moment Q (Stone, IAEA, INDC(NDS)-0833, 2021).", "The gradients are those of the magnetic state, whose order, uneven filling of the orbitals or slight distortion can give a site a gradient or an asymmetry that the structure's symmetry forbids. Where it makes a site's atoms differ, the largest is given. An NQR line leaves out the hyperfine field of that order, which would split it.", "The remaining notes are on the crystal's structure and ground state.", "r²SCAN puts the magnetic metals Cr, Fe and Co too low in energy beside many of their compounds, so one that has been made can seem unstable, most of all where that element is among its competing phases.", "r²SCAN can give a metal moments that are too large, or that the real one lacks, and can choose the wrong order.", "r²SCAN's large moments on Cr made several metals' volumes over 5% too large in our tests."], "caution": "Some of these results are doubtful; see the notes after them.", "structure": {"cell": {"a": 3.69, "c": 13.632}, "sites": [["Zr", "4e", 0, 0, 0.1746], ["Cr", "4c", 0, 0.5, 0], ["P", "4e", 0, 0, 0.3764]], "relaxed_in": "r²SCAN", "starting_structure": "a calculated one from the Alexandria database"}, "values": {"sites": {"Zr": {"Vzz_1e21_V_per_m2": -4.89, "asymmetry": 0.0, "isotope": "91Zr", "quadrupole_coupling_size_MHz": 20.8, "highest_NQR_line_MHz": 6.25}, "Cr": {"Vzz_1e21_V_per_m2": -5.96, "asymmetry": 0.51, "Vzz_axis": "at right angles to c", "isotope": "53Cr", "quadrupole_coupling_size_MHz": 21.6, "highest_NQR_line_MHz": 11.3}, "P": {"Vzz_1e21_V_per_m2": 1.02, "asymmetry": 0.0}}}, "ground_state": {"method": "r²SCAN", "program": "dft", "energy_above_hull_meV_per_atom": 56, "magnetic_order": "antiferromagnetic"}, "notes_on_the_results": {"notes": ["By Löwdin's projections, Cr's d orbitals hold 5.09 electrons, and dxy + dx²−y² − (dxz + dyz)/2 − dz² is −0.16, with z along the axis of Vzz. These counts move charge from anions to cations, so they compare only between sites with like neighbours, and to about 0.03 electron. A positive imbalance makes Vzz more positive, but uneven p orbitals, which aren't counted, often outweigh it.", "At Zr and P, a coarser mesh of k-points may change the gradient by up to a quarter, or by 0.04 × 10²¹ V/m² where it is small.", "The remaining notes are on the crystal's structure and ground state.", "The crystal's relaxation began in space group Fmm2 with 6 atoms in the primitive cell, and ended within 0.03 Å of the higher symmetry of space group I4/mmm.", "Another structure of this formula, one from the Materials Project in space group Pnma, lies 34 meV per atom below the crystal."]}, "run_times": {"this_property": ["r²SCAN single point with electric field gradients, 2 runs (6 atoms, spin-polarised): 17 s (1,944 k-points) and 75 s (4,096 k-points) on 16 vCPUs.", "r²SCAN single point (6 atoms, 1,024 k-points, spin-polarised): 13 s on 16 vCPUs (AMD EPYC).", "Together these used 28 vCPU-minutes."]}}